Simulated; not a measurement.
{"formula": "Dy(IO3)3·2H2O", "space_group": "P-1", "property": "electric field gradients and quadrupole couplings", "method": {"name": "r²SCAN+rVV10", "program": "our DFT code", "known_error": "In our tests on 74 crystals, 83 quadrupole couplings of various elements lay typically 10% from the measured ones, and within 25% four times in five, though small ones can be far off."}, "notes": ["The gradients are for atoms at rest. Vzz is the tensor's principal value of largest size. A coupling is the size of eQVzz/h, for the isotope's tabulated quadrupole moment Q (Stone, IAEA, INDC(NDS)-0833, 2021). A site's number counts its element's sites in the structure's order.", "Spin–orbit coupling is left out, which can move the gradients at and beside I. In our tests it moved some heavy elements' by next to nothing, and Bi's in Bi₂Se₃ by over half.", "Our tests had no ²H. Where water or a CH₃, NH₃ or NH₄ group turns, a measured coupling is an average, and can be far smaller.", "Any hyperfine field from the 4f moments of Dy is left out.", "The remaining notes are on the crystal's structure and ground state.", "Dy is calculated as trivalent, with its 4f electrons held in the core, so their moment and levels are left out. Its PAW file is pslibrary's, regenerated with an added f projector that was set by agreement with VASP.", "The gap in r²SCAN+rVV10 is usually too narrow, but the 4f levels that are left out, above all Pr's and Tb's, can really lie inside a wide gap, and make the real one narrower still.", "The ground state's values with spin–orbit coupling are our DFT code's without it, plus the changes that VASP finds in r²SCAN, since our DFT code can't add it with our PAW files that hold 4f electrons in the core."], "caution": "Some of these results are doubtful; see the notes after them.", "values": {"sites": {"Dy": {"Vzz_1e21_V_per_m2": null}, "H1": {"Vzz_1e21_V_per_m2": 3.58, "asymmetry": 0.12, "isotope": "2H", "quadrupole_coupling_size_MHz": 0.247, "highest_NQR_line_MHz": 0.193}, "H2": {"Vzz_1e21_V_per_m2": 3.44, "asymmetry": 0.12, "isotope": "2H", "quadrupole_coupling_size_MHz": 0.238, "highest_NQR_line_MHz": 0.185}, "H3": {"Vzz_1e21_V_per_m2": 4.0, "asymmetry": 0.11, "isotope": "2H", "quadrupole_coupling_size_MHz": 0.277, "highest_NQR_line_MHz": 0.215}, "H4": {"Vzz_1e21_V_per_m2": 3.3, "asymmetry": 0.12, "isotope": "2H", "quadrupole_coupling_size_MHz": 0.228, "highest_NQR_line_MHz": 0.178}, "I1": {"Vzz_1e21_V_per_m2": -54.8, "asymmetry": 0.09, "Vzz_axis": "at 57° to its shortest bond (to O)", "isotope": "127I", "quadrupole_coupling_size_MHz": 912, "highest_NQR_line_MHz": 273}, "I2": {"Vzz_1e21_V_per_m2": -56.0, "asymmetry": 0.06, "Vzz_axis": "at 60° to its shortest bond (to O)", "isotope": "127I", "quadrupole_coupling_size_MHz": 932, "highest_NQR_line_MHz": 279}, "I3": {"Vzz_1e21_V_per_m2": -55.2, "asymmetry": 0.05, "Vzz_axis": "at 59° to its shortest bond (to O)", "isotope": "127I", "quadrupole_coupling_size_MHz": 918, "highest_NQR_line_MHz": 275}, "O1": {"Vzz_1e21_V_per_m2": 14.5, "asymmetry": 0.14, "isotope": "17O", "quadrupole_coupling_size_MHz": 8.99, "highest_NQR_line_MHz": 2.69}, "O2": {"Vzz_1e21_V_per_m2": 13.9, "asymmetry": 0.22, "isotope": "17O", "quadrupole_coupling_size_MHz": 8.6, "highest_NQR_line_MHz": 2.56}, "O3": {"Vzz_1e21_V_per_m2": 14.2, "asymmetry": 0.16, "isotope": "17O", "quadrupole_coupling_size_MHz": 8.8, "highest_NQR_line_MHz": 2.62}, "O4": {"Vzz_1e21_V_per_m2": 14.2, "asymmetry": 0.03, "isotope": "17O", "quadrupole_coupling_size_MHz": 8.77, "highest_NQR_line_MHz": 2.63}, "O5": {"Vzz_1e21_V_per_m2": -14.7, "asymmetry": 0.71, "isotope": "17O", "quadrupole_coupling_size_MHz": 9.13, "highest_NQR_line_MHz": 2.53}, "O6": {"Vzz_1e21_V_per_m2": 13.7, "asymmetry": 0.06, "isotope": "17O", "quadrupole_coupling_size_MHz": 8.5, "highest_NQR_line_MHz": 2.55}, "O7": {"Vzz_1e21_V_per_m2": -12.5, "asymmetry": 0.84, "isotope": "17O", "quadrupole_coupling_size_MHz": 7.72, "highest_NQR_line_MHz": 2.1}, "O8": {"Vzz_1e21_V_per_m2": 13.9, "asymmetry": 0.03, "isotope": "17O", "quadrupole_coupling_size_MHz": 8.61, "highest_NQR_line_MHz": 2.58}, "O9": {"Vzz_1e21_V_per_m2": 13.3, "asymmetry": 0.42, "isotope": "17O", "quadrupole_coupling_size_MHz": 8.23, "highest_NQR_line_MHz": 2.39}, "O10": {"Vzz_1e21_V_per_m2": 15.0, "asymmetry": 0.1, "isotope": "17O", "quadrupole_coupling_size_MHz": 9.29, "highest_NQR_line_MHz": 2.78}, "O11": {"Vzz_1e21_V_per_m2": 14.5, "asymmetry": 0.25, "isotope": "17O", "quadrupole_coupling_size_MHz": 9.01, "highest_NQR_line_MHz": 2.67}}}, "structure": {"cell": {"a": 6.974, "b": 7.093, "c": 10.473, "alpha": 94.04, "beta": 104.65, "gamma": 109.48}, "sites": [["Dy", "2i", 0.1129, 0.4135, 0.2889], ["H", "2i", 0.1208, 0.2566, 0.9011], ["H", "2i", 0.1958, 0.0733, 0.893], ["H", "2i", 0.18, 0.0234, 0.3133], ["H", "2i", 0.2907, 0.0903, 0.2031], ["I", "2i", 0.2804, 0.7276, 0.0373], ["I", "2i", 0.2793, 0.3542, 0.6677], ["I", "2i", 0.3117, 0.8506, 0.5708], ["O", "2i", 0.0851, 0.63, 0.128], ["O", "2i", 0.0909, 0.8574, 0.6308], ["O", "2i", 0.1039, 0.8067, 0.9115], ["O", "2i", 0.1492, 0.7387, 0.3979], ["O", "2i", 0.227, 0.136, 0.267], ["O", "2i", 0.2242, 0.5597, 0.7488], ["O", "2i", 0.2419, 0.2204, 0.8945], ["O", "2i", 0.2886, 0.4667, 0.5166], ["O", "2i", 0.3935, 0.1134, 0.5425], ["O", "2i", 0.4394, 0.9716, 0.1402], ["O", "2i", 0.4368, 0.5487, 0.2435]], "relaxed_in": "r²SCAN+rVV10", "starting_structure": "a calculated one from the Materials Project"}, "ground_state": {"method": "r²SCAN+rVV10", "program": "our DFT code", "energy_above_hull_meV_per_atom": 0, "magnetic_order_without_4f_moments": "none"}, "notes_on_the_results": {"notes": ["In 10²¹ V/m², Vzz comes out as +5.57 (asymmetry 0.82) at Dy. That isn't given as a value, since the 4f electrons are frozen as a round shell, which leaves out their own gradient.", "By Löwdin's projections, I1's p orbital along the axis of Vzz holds 1.18 electrons, and the two across it 0.84 each on average; I2's p orbital along the axis of Vzz holds 1.14 electrons, and the two across it 0.83 each on average; I3's p orbital along the axis of Vzz holds 1.15 electrons, and the two across it 0.84 each on average. These counts move charge from anions to cations, so they compare only between sites with like neighbours, and to about 0.03 electron. In our tests such counts followed large changes of a gradient, but not always those of about 10%.", "Where the asymmetry is near 1, Vzz's sign and axis say little."]}, "run_times": {"this_property": ["Our DFT code, r²SCAN+rVV10 single point with electric field gradients (38 atoms, 90 k-points): 37 s on 16 vCPUs (AMD EPYC).", "Our DFT code, r²SCAN+rVV10 single point (38 atoms, 90 k-points): 61 s on 16 vCPUs (AMD EPYC).", "Together these used 26 vCPU-minutes."]}}